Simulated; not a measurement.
{"formula": "RaCoO3", "space_group": "P6_3/mmc", "property": "orbital make-up of the electronic states", "method": {"name": "r²SCAN+U (U = 2.3 eV on Co), with Löwdin's projections of the states", "program": "our DFT code", "known_error": "In our tests on eleven compounds of Cr to Ni, VASP's U, which acts on other orbitals than our DFT code's, gave the d states 1 to 9 points more of the valence edge, in one made the lowest empty state another band's, and moved the d states' centre up by up to 0.4 eV and the anion's p down by up to 0.6 in the five where those were compared, while another choice of orbitals often changes a share by 10 to 60% of itself."}, "notes": ["Our DFT code projects the states on free atoms' orbitals, made orthogonal by Löwdin's method, and our own script averages over energy, so counts and shares are approximate.", "A shell's centre is the mean energy of the middle 80% of its filled states, over all its element's atoms, and its marks are the means around their 10% and 90% points. Its count includes its share of the bonds, so a formally empty shell has one too.", "What a shell has below the lowest energy that is counted, as in the 2s bands of N, O and F, is left out, so its count can be short.", "Energies are from the valence-band top, and states are counted down to −12 eV. A shell may have gaps between its marks, so its centre is a mean and needn't be a level. Weight in a distant band can pull a mark far out, and the centre too.", "The U lowers the filled states of the shell that it acts on and raises the empty ones, so these figures depend on its size.", "The shares of the highest filled and the lowest empty state are means over any states that are degenerate with them. Those within 0.3 eV can differ, since a flatter band nearby can outweigh that state.", "The rest of the states lies in shells that aren't named, such as most elements' outer s, or in no orbital, as between the atoms. Most metals' empty p shells aren't projected on, so their neighbours' counts and shares take in part of that weight.", "The empty d shell of Ra is projected on for the shares, and not for the counts.", "The d shell of Ra is wide enough to take in part of the neighbours' states, so its weight in the filled states can be too high.", "The values leave out spin–orbit coupling.", "The remaining notes are on the crystal's structure and ground state.", "One compound that might be among its lowest competing phases, Ra₈Co₇O₂₁ (structure by analogy, space group Fdd2, with 72 atoms in its primitive cell), went uncalculated, so the energy above the hull may be too low.", "Nearly all the compounds of Ra from which the hull is built are copies of like elements' compounds, so a missing competing phase is likelier than usual.", "In our tests on oxides, the gap in r²SCAN with a U missed measured ones by 0.5 eV on average, and was about as often too wide as too narrow.", "r²SCAN+U can choose the wrong magnetic order, or give one to a crystal that really has none."], "caution": "The crystal's structure or ground state is in some doubt; see the notes after the results.", "values": {"filled_shells": {"Co 3d": {"electrons_per_atom": 6.9, "centre_eV": -3.8, "lower_mark_eV": -6.0, "upper_mark_eV": -1.1}, "O 2p": {"electrons_per_atom": 5.0, "centre_eV": -2.65, "lower_mark_eV": -5.3, "upper_mark_eV": -0.8}}, "shares_within_0.3_eV_of_the_valence_band_top_percent": {"O 2p": 62, "Co 3d": 32, "Ra 6d": 2, "the rest": 4}, "shares_within_0.3_eV_of_the_conduction_band_bottom_percent": {"Co 3d": 80, "O 2p": 17, "Ra 6d": 1, "the rest": 1}, "shares_of_the_highest_filled_state_percent": {"O 2p": 64, "Co 3d": 31, "Ra 6d": 1, "the rest": 4}, "shares_of_the_lowest_empty_state_percent": {"Co 3d": 83, "O 2p": 14, "Ra 6d": 2, "the rest": 1}}, "structure": {"cell": {"a": 5.816, "c": 4.787}, "sites": [["Ra", "2c", "1/3", "2/3", 0.25], ["Co", "2a", 0, 0, 0], ["O", "6h", 0.856, 0.712, 0.25]], "relaxed_in": "r²SCAN+U (U = 2.3 eV on Co)", "starting_structure": "a guess, made by putting other elements into another crystal's structure, with its cell estimated from like compounds, by learned potentials and a fit to DFT's volumes"}, "ground_state": {"method": "r²SCAN+U", "program": "our DFT code", "energy_above_hull_meV_per_atom": 0, "magnetic_order": "antiferromagnetic", "kind_of_order_is_decided_in_this_method": false}, "notes_on_the_results": {"notes": ["The remaining notes are on the crystal's structure and ground state.", "The magnetic order is undecided, since the lowest states are too close to rank with confidence.", "The gap depends on the order: in r²SCAN+U and on the same k-points, another state, with a net moment of 1.0 μB per formula unit, has a gap that is 0.07 eV narrower.", "The electrons with a U may settle in several states, and this is the lowest that a search found in this cell."]}, "run_times": {"this_property": ["Our DFT code, r²SCAN+U single point with density of states, 2 runs (20 atoms, 90 k-points, 720-point k-mesh for the density of states, spin-polarised): 42 s to 1.9 min each on 16 vCPUs.", "Of these, the runs added for the analysis of the shells (methods run: r²SCAN+U) used 30 vCPU-minutes.", "Of these, the runs added for the analysis of the band edges (methods run: r²SCAN+U) used 11 vCPU-minutes.", "A calculation may also rest on runs that weren't added for it."]}}